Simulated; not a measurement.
{"formula": "BaHfIr", "space_group": "P4/nmm", "property": "electric field gradients and quadrupole couplings", "method": {"name": "r²SCAN", "program": "dft", "known_error": "These runs use's own PAW data, which differ from the ground state's."}, "notes": ["The gradients are for atoms at rest. Vzz is the tensor's principal value of largest size. A coupling is the size of eQVzz/h, for the isotope's tabulated quadrupole moment Q (Stone, IAEA, INDC(NDS)-0833, 2021).", "Spin–orbit coupling is left out, which can move the gradients at and beside Hf and Ir. In our tests it moved some heavy elements' by next to nothing, and Bi's in Bi₂Se₃ by over half."], "caution": "Some of these results are doubtful; see the notes after them.", "values": {"sites": {"Ba": {"Vzz_1e21_V_per_m2": 2.39, "asymmetry": 0.0, "isotope": "137Ba", "quadrupole_coupling_size_MHz": 13.6, "highest_NQR_line_MHz": 6.82}, "Hf": {"Vzz_1e21_V_per_m2": 15.4, "asymmetry": 0.0, "isotope": "177Hf", "quadrupole_coupling_size_MHz": 1252, "highest_NQR_line_MHz": 268}, "Ir": {"Vzz_1e21_V_per_m2": 2.43, "asymmetry": 0.0, "Vzz_axis": "along c", "isotope": "191Ir", "quadrupole_coupling_size_MHz": 47.9, "highest_NQR_line_MHz": 24.0}}}, "structure": {"origin_choice": 2, "cell": {"a": 4.506, "c": 9.587}, "sites": [["Ba", "2c", 0.25, 0.25, 0.3134], ["Hf", "2a", 0.75, 0.25, 0], ["Ir", "2c", 0.25, 0.25, 0.8548]], "relaxed_in": "r²SCAN", "starting_structure": "a guess, made by putting other elements into a known structure and scaling its cell"}, "ground_state": {"method": "r²SCAN", "program": "dft", "energy_above_hull_meV_per_atom": null, "magnetic_order": "none"}, "notes_on_the_results": {"notes": ["By Löwdin's projections in the DFT code, Ir's d orbitals hold 8.10 electrons, and dxy + dx²−y² − (dxz + dyz)/2 − dz² is −0.03, with z along the axis of Vzz. These counts move charge from anions to cations, so they compare only between sites with like neighbours, and to about 0.03 electron. A positive imbalance makes Vzz more positive, but uneven p orbitals, which aren't counted, often outweigh it.", "The gradient at Ir is less sure than the known error says.", "At Ba and Hf, a coarser mesh of k-points may change the gradient by up to a quarter, or by 0.04 × 10²¹ V/m² where it is small.", "The remaining notes are on the crystal's structure and ground state.", "The crystal's relaxation moved far from the starting structure.", "Spin–orbit coupling takes the ground state's density of states at the Fermi level from 0.76 to 0.99 per eV per atom. So large a change may come from a sharp peak, and is then unreliable.", "We don't give the energy above the hull, which is in doubt."]}, "run_times": {"this_property": ["r²SCAN single point with electric field gradients (6 atoms, 1,944 k-points): 65 s on 4 vCPUs (Intel Xeon).", "r²SCAN single point with electric field gradients on a coarser k-mesh as a check (6 atoms, 968 k-points): 30 s on 4 vCPUs (Intel Xeon).", "r²SCAN single point (6 atoms, 486 k-points): 19 s on 4 vCPUs (AMD EPYC).", "Together these used 7.6 vCPU-minutes."]}}